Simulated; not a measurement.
{"material": "amorphous Ta₈₃Hf₁₁Ti₆ oxide", "family": "amorphous high-κ oxides", "design": {"base": "Ta", "second": "Hf", "second_percent": 11, "third": "Ti", "third_percent": 6, "fourth": null, "fourth_percent": 0, "nitrogen": 0}, "nominal_atomic_percent": {"Hf": 3.22, "O": 70.72, "Ta": 24.3, "Ti": 1.76}, "method": "One cell of this glass, which learned potentials quenched from the melt and DFT then relaxed. One cell's values scatter about the glass's. Springs kept the hot anions from pairing. So fast a quench leaves more disorder than a real glass has, and the composition may really crystallise or unmix. VASP then calculated the cells in r²SCAN+rVV10 at one k-point, without spin. A cell counts as relaxed if no force is over 0.15 eV/Å. A learned potential proposes how the ions follow a strain or a field, and directions in which it slides are pinned. That can leave one cell's modulus a fifth too high. The moduli are Voigt's averages, an upper bound. Neighbours are counted within 1.32 times the cation's usual distance to its three nearest anions, and their means are over the cations. The mean bond length averages each kind of bond's median. The formation energy is from the elements' crystals and molecules, whose runs had their own cutoff and k-meshes, with no correction. The electrons' responses are plain r²SCAN's. The spectrum is of independent electrons on a finer mesh, with the empty bands raised by HSE06's shift. Tauc's line is fitted where α is 30,000 to 200,000 per cm, and no gap is given where it ends well below the cells' lowest transitions. The index is at 633 nm, from ε∞ in a finite field, with that spectrum's dispersion.", "check_against_measurements": {"summary": "Against measurements on dense films and bulk glasses of oxides and oxynitrides, this method's mean error, and its root-mean-square error in a change, were: density 1% low and 5% (45 cases); Young's modulus 18% low and 21% (29 cases); index 1% high and 3% (34 cases); dielectric constant κ 3% low and 37% (76 cases); Tauc gap 13% low and 23% (31 cases, and 1 with no value). Over amorphous materials of all sorts, they were 1% high and 2% for 50 bond lengths, and 1% high and 13% for 53 coordination numbers. No formation energy or thermal conductivity was compared.", "properties": {"density": {"bar": "met", "least_change_taken_as_resolved": "12%"}, "Young's modulus": {"bar": "missed, with an error in a change of 21% (23% among films), against a bar of 11% and 64% for predicting no change", "least_change_taken_as_resolved": "26%"}, "refractive index": {"bar": "missed, with an error in a change of 4.1% among films, against a bar of 3.5% and 19% for predicting no change", "least_change_taken_as_resolved": "7%"}, "dielectric constant κ": {"bar": "missed, with an error in a change of 37% (45% among films), against a bar of 15% and 90% for predicting no change", "least_change_taken_as_resolved": "57%"}, "Tauc gap": {"bar": "missed, with an error in a change of 23%, against a bar of 9% and 39% for predicting no change", "least_change_taken_as_resolved": "26%"}, "mean bond length": {"bar": "missed, with an error in a change of 2.7% among films, against a bar of 2% and 22% for predicting no change", "least_change_taken_as_resolved": "4%"}, "mean coordination number": {"bar": "missed, with an error in a change of 13% (15% among films), against a bar of 10% and 69% for predicting no change", "least_change_taken_as_resolved": "17%"}}}, "atoms_in_the_cell": {"Hf": 3, "O": 70, "Ta": 24, "Ti": 2}, "density_g_per_cm3": 7.73, "youngs_modulus_gpa": 124.033, "mean_coordination": 5.897, "mean_bond_length_angstrom": 1.983, "formation_energy_ev_per_atom": -3.114, "bulk_modulus_gpa": 98.447, "shear_modulus_gpa": 48.074, "failures": [], "structure_from_the_learned_potential": {"cubic_cell_side_angstrom": 11.162, "positions_angstrom": {"Hf": [[5.942, 8.827, 7.675], [2.842, 0.043, 6.854], [3.404, 4.824, 1.324]], "O": [[6.75, 4.59, 9.851], [4.302, 6.356, 0.209], [11.006, 8.105, 8.594], [2.74, 1.681, 5.63], [8.94, 2.218, 9.971], [11.008, 3.486, 0.34], [10.233, 1.182, 1.871], [8.224, 0.135, 0.333], [11.05, 3.21, 3.483], [0.054, 7.058, 2.754], [6.95, 3.103, 1.005], [9.957, 5.67, 10.484], [1.743, 9.301, 7.513], [5.688, 6.854, 8.184], [8.912, 0.297, 4.506], [3.145, 10.692, 2.1], [9.241, 9.701, 9.517], [4.159, 0.726, 8.227], [4.685, 8.977, 9.382], [10.256, 9.767, 6.489], [1.035, 0.466, 7.608], [2.77, 10.274, 4.908], [2.141, 3.326, 2.413], [9.719, 5.117, 2.088], [6.673, 7.479, 2.843], [6.51, 1.564, 9.465], [5.945, 8.09, 5.556], [4.501, 9.813, 6.706], [8.474, 9.805, 2.498], [6.037, 2.789, 4.774], [8.994, 4.504, 8.188], [6.679, 10.333, 9.075], [5.353, 10.329, 3.639], [8.266, 7.031, 8.789], [0.496, 10.439, 10.035], [2.476, 8.58, 0.151], [5.273, 5.717, 4.767], [4.616, 1.919, 2.698], [1.533, 1.199, 0.632], [5.161, 1.027, 0.21], [8.908, 3.339, 5.767], [0.828, 9.894, 1.768], [0.621, 7.49, 5.653], [9.493, 0.428, 8.041], [2.912, 5.923, 2.886], [7.561, 4.964, 3.794], [0.375, 5.734, 7.451], [0.04, 9.615, 4.101], [2.618, 4.423, 5.005], [7.339, 1.107, 6.764], [7.592, 9.56, 6.721], [2.477, 6.868, 9.022], [3.317, 10.86, 10.411], [0.029, 3.376, 8.559], [4.245, 3.589, 10.981], [1.23, 1.134, 3.472], [5.126, 4.424, 2.376], [10.221, 5.32, 5.079], [8.354, 2.618, 3.172], [5.766, 9.719, 1.027], [7.56, 5.97, 6.359], [8.085, 7.937, 0.179], [10.783, 7.822, 0.231], [1.546, 5.562, 0.613], [6.789, 0.94, 2.453], [2.98, 6.807, 6.407], [0.444, 3.08, 6.003], [3.638, 7.998, 4.053], [6.291, 3.917, 7.439], [8.758, 7.647, 4.536]], "Ta": [[11.134, 10.201, 8.194], [1.714, 2.862, 4.624], [7.081, 5.616, 8.225], [6.205, 3.021, 2.848], [7.227, 8.734, 1.607], [7.02, 6.661, 4.678], [7.149, 2.853, 6.223], [3.506, 6.147, 4.624], [9.38, 4.215, 3.683], [1.782, 10.462, 0.202], [8.64, 0.584, 2.615], [11.022, 6.122, 0.995], [9.535, 7.877, 9.912], [8.736, 10.893, 6.33], [8.158, 0.374, 9.715], [5.961, 3.033, 10.632], [9.966, 3.755, 9.825], [10.473, 4.364, 6.818], [0.601, 2.393, 1.677], [4.944, 0.188, 1.963], [1.493, 7.347, 7.411], [3.621, 7.65, 10.254], [1.594, 10.501, 3.396], [10.61, 7.848, 4.309]], "Ti": [[4.582, 9.275, 4.842], [4.96, 0.037, 9.66]]}}, "structure_relaxed_by_dft": {"cubic_cell_side_angstrom": 10.939, "positions_angstrom": {"Hf": [[6.054, 8.631, 7.551], [2.921, 0.264, 7.029], [3.406, 4.673, 1.219]], "O": [[7.052, 4.93, 9.968], [4.442, 6.144, 0.162], [10.831, 7.866, 8.339], [2.883, 1.926, 5.676], [8.321, 2.446, 9.701], [10.662, 3.349, 0.309], [10.233, 1.019, 1.887], [8.312, 0.184, 0.413], [10.822, 3.221, 3.272], [0.011, 6.823, 2.691], [6.708, 3.119, 1.004], [9.773, 5.634, 10.108], [1.673, 9.211, 7.331], [5.357, 6.651, 8.295], [8.826, 0.33, 4.394], [3.085, 10.29, 2.134], [9.126, 9.55, 9.413], [4.488, 1.132, 7.973], [4.927, 8.859, 9.326], [10.023, 9.651, 6.511], [1.039, 0.683, 7.577], [2.75, 10.364, 5.097], [2.208, 3.258, 2.361], [9.313, 5.081, 1.925], [6.398, 7.102, 2.751], [6.216, 1.3, 9.951], [5.839, 7.787, 5.656], [4.486, 9.687, 6.81], [8.446, 9.405, 2.48], [5.945, 2.65, 4.862], [8.794, 4.571, 7.89], [6.715, 10.241, 8.743], [5.089, 9.796, 3.732], [7.925, 7.248, 8.259], [0.655, 10.149, 9.976], [2.819, 8.446, 0.026], [4.656, 5.895, 4.462], [4.519, 1.689, 2.746], [1.725, 1.262, 0.46], [4.213, 0.192, 0.227], [8.723, 3.301, 5.573], [0.896, 9.756, 1.617], [0.904, 7.074, 5.313], [9.419, 0.575, 8.092], [2.87, 6.098, 2.511], [7.216, 4.664, 3.694], [0.526, 5.568, 7.215], [10.861, 9.195, 4.058], [2.181, 4.593, 4.758], [7.403, 1.379, 6.941], [7.351, 9.625, 6.312], [2.554, 6.677, 8.716], [2.979, 10.565, 9.185], [10.852, 3.22, 8.359], [4.325, 3.517, 10.615], [1.35, 1.028, 3.437], [4.885, 4.203, 2.46], [10.015, 5.286, 4.909], [8.245, 2.467, 2.97], [5.906, 9.447, 1.083], [6.832, 5.225, 6.23], [7.926, 7.569, 0.061], [10.607, 7.689, 0.191], [1.499, 5.327, 0.497], [6.678, 0.804, 2.377], [3.194, 7.336, 6.131], [0.38, 2.845, 5.776], [2.704, 8.317, 3.808], [6.164, 3.618, 8.057], [8.389, 7.24, 4.531]], "Ta": [[0.069, 10.159, 8.184], [1.768, 2.724, 4.483], [6.904, 5.582, 8.202], [6.091, 2.858, 2.854], [7.219, 8.306, 1.6], [6.512, 6.382, 4.554], [6.968, 3.074, 6.318], [2.822, 6.321, 4.322], [9.126, 4.09, 3.527], [2.248, 10.324, 0.13], [8.567, 0.445, 2.467], [10.778, 5.965, 0.913], [9.39, 7.729, 9.613], [8.62, 10.88, 6.226], [8.028, 0.436, 9.557], [6.078, 3.21, 10.203], [9.665, 3.745, 9.616], [10.346, 4.222, 6.623], [0.697, 2.275, 1.603], [4.889, 10.862, 2.113], [1.563, 7.298, 7.212], [3.87, 7.372, 9.873], [1.54, 9.977, 3.346], [10.265, 7.407, 4.297]], "Ti": [[4.06, 9.045, 5.055], [4.836, 0.007, 9.327]]}}, "run_times": ["melt and quench on the learned potential PET-MAD-S 1.6 (with VASP's single points, to correct its pressure), 6 runs (99 atoms): 5,503 to 7,872 s each on 4 vCPUs (AMD EPYC).", "r²SCAN+rVV10 relaxation in VASP, 6 runs (99 atoms): 983 to 4,761 s each on 16 vCPUs (AMD EPYC, Intel Xeon).", "r²SCAN response to a field in VASP, 4 runs (99 atoms): 1,468 to 2,932 s each on 16 vCPUs (AMD EPYC, Intel Xeon).", "r²SCAN+rVV10 force constants in VASP, 4 runs (99 atoms): 444 to 911 s each on 16 vCPUs (AMD EPYC, Intel Xeon).", "r²SCAN+rVV10 elastic constants in VASP, 5 runs (99 atoms): 909 to 1,899 s each on 16 vCPUs (AMD EPYC, Intel Xeon).", "HSE06 levels in VASP, 4 runs (99 atoms): 170 to 355 s each on 16 vCPUs (AMD EPYC, Intel Xeon).", "r²SCAN optical spectrum in VASP, 4 runs (99 atoms): 588 to 1,003 s each on 16 vCPUs (AMD EPYC, Intel Xeon).", "r²SCAN+rVV10 elastic constants in VASP, with no result: 1,108 s on 16 vCPUs (Intel Xeon)."]}